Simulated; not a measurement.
{"formula": "Tl6In3Br14", "space_group": "P3", "property": "relaxed structure and formation energy", "method": {"name": "r²SCAN+rVV10", "program": "our DFT code"}, "notes": ["The values with spin–orbit coupling rest on a further run, with no atom moved and the spins started along c. All the others leave it out. In our tests on six compounds, our DFT code and VASP differed by 0.01 eV per atom on average in the coupling's effect on the formation energy.", "The hull is built from a list of measured and predicted phases of these elements, in the same method. Most of those were relaxed by a learned potential and then loosely by DFT, which in a few left the potential's cell as it was.", "Without spin–orbit coupling, which lowers free atoms of Tl, Pb, Bi and Po, the cohesive energy is too high.", "A label such as Tl1 counts that element's sites, in the structure's order.", "The formation energy is relative to hcp Tl, fcc In and solid Br₂.", "Our list of phases has no other structure of this formula, so none was compared.", "Its gap is called direct or indirect in the zone of the magnetic cell, which is twice as large as the crystal's primitive cell and folds its bands.", "r²SCAN+rVV10 can choose the wrong magnetic order, or give one to a crystal that really has none."], "caution": "Some of these results are doubtful; see the notes after them.", "structure": {"cell": {"a": 11.803, "c": 6.473}, "sites": [["Tl", "3d", 0.0154, 0.4617, 0], ["Tl", "3d", 0.3174, 0.2007, 0.5255], ["In", "1a", 0, 0, 0.0985], ["In", "1b", "1/3", "2/3", 0.5834], ["In", "1c", "2/3", "1/3", 0.2557], ["Br", "1a", 0, 0, 0.7088], ["Br", "1b", "1/3", "2/3", 0.195], ["Br", "3d", 0.0918, 0.232, 0.2252], ["Br", "3d", 0.1908, 0.7552, 0.7149], ["Br", "3d", 0.4263, 0.2454, 0.017], ["Br", "3d", 0.5165, 0.0921, 0.4936]], "relaxed_in": "r²SCAN+rVV10", "before_relaxation": {"source": "a calculated one from the Alexandria database", "space_group": "P3", "cell": {"a": 12.313, "c": 6.65}, "sites": [["Tl", "3d", 0.0062, 0.4488, 0], ["Tl", "3d", 0.3257, 0.2146, 0.5237], ["In", "1a", 0, 0, 0.1088], ["In", "1b", "1/3", "2/3", 0.5917], ["In", "1c", "2/3", "1/3", 0.2587], ["Br", "1a", 0, 0, 0.7275], ["Br", "1b", "1/3", "2/3", 0.2113], ["Br", "3d", 0.0809, 0.2219, 0.2423], ["Br", "3d", 0.1901, 0.7444, 0.7287], ["Br", "3d", 0.4337, 0.2551, 0.0239], ["Br", "3d", 0.5142, 0.1001, 0.4923]]}}, "values": {"formation_energy_eV_per_atom": -0.943, "energy_above_hull_meV_per_atom": 45, "cohesive_energy_eV_per_atom": 2.8, "band_gap_eV": 0.46, "gap_is_direct": false, "least_direct_gap_eV": 0.5, "density_g_per_cm3": 5.72, "volume_Å3_per_atom": 33.95, "magnetic_order": "antiferromagnetic", "kind_of_order_is_decided_in_this_method": true, "net_moment_μB_per_formula_unit": 0.0, "formation_energy_with_spin_orbit_eV_per_atom": -0.896, "band_gap_with_spin_orbit_eV": 0.44, "dimensions_of_bonding": 3, "is_polar": true, "nearest_neighbours_Å": {"In–Br": 2.51, "Tl–Br": 3.19}, "neighbours": {"Tl1 and Tl2": "8 Br at 3.19 to 3.58 Å", "In1 and In2": "4 Br at 2.51 to 2.53 Å [InBr₄ tetrahedron]", "In3": "6 Br at 2.93 Å [InBr₆ octahedron, angles 85 to 95°]", "Br1, Br2, Br3 and Br4": "1 In at 2.51 to 2.53 Å and 3 Tl at 3.42 to 3.58 Å", "Br5 and Br6": "1 In at 2.93 Å and 4 Tl at 3.19 to 3.48 Å"}, "shortest_distances_of_other_pairs_Å": {"Tl–In": 3.97}, "lowest_mixture_of_other_formulas": [{"formula": "Tl3InBr6", "space_group": "P4_2/m", "share_of_atoms": 0.725, "formation_energy_eV_per_atom": -0.996, "structure_is_by_analogy": true}, {"formula": "TlInBr3", "space_group": "P-3", "share_of_atoms": 0.217, "formation_energy_eV_per_atom": -0.956, "structure_is_by_analogy": true}, {"formula": "InBr3", "space_group": "C2/m", "share_of_atoms": 0.058, "formation_energy_eV_per_atom": -1.007, "structure_is_from": "the Materials Project"}], "energy_above_that_mixture_meV_per_atom": 45}, "notes_on_the_results": {"notes": ["DFT reaches this structure both by itself and after a learned potential has taken the relaxation's first steps. No distortion of lower symmetry was looked for, except any that an order of spins or orbitals brings, so the crystal may be unstable against one.", "Through its 8 Br, each Tl shares faces with 2 Tl and 1 In, edges with 4 Tl and 1 In, and corners with 6 Tl and 3 In. Through their 4 Br, In1 and In2 each share edges with 3 Tl, and corners with 6 Tl. Through its 6 Br, In3 shares faces with 6 Tl, and corners with 6 Tl.", "Spin–orbit coupling changes the gap by at most a third, and on average narrows the direct gaps by under a third of the least one, so the bands are taken not to be inverted by it. Its band edges weren't searched for again with spin–orbit coupling, so its gap with that may be too wide.", "In r²SCAN+rVV10, a gap as narrow as this crystal's is often half the real one, or less."], "on_the_method": {"known_error": "On compounds with a large volume per atom in our tests, it missed measured formation enthalpies by 0.06 eV per atom and volumes by 1.7% on average. Its competing phases and elements may have used any of our builds. Put on one zero, their energies agreed within 0.13 meV per atom in nine of ten, but about one magnetic run in fifty ended in another state."}}, "run_times": {"relaxation_and_ground_state": ["The learned potential PET-MAD, first guess at the structure, which DFT may not use (23 atoms): 12 s on 4 vCPUs (Intel Xeon).", "Our DFT code, r²SCAN+rVV10 single point, 7 runs (spin-polarised): from 18 s (23 atoms, 18 k-points, light settings) to 48 s (46 atoms, 12 k-points, light settings) on 16 vCPUs (Intel Xeon), summing to 3.1 min.", "Our DFT code, r²SCAN+rVV10 single point (23 atoms, 18 k-points, light settings): 27 s on 4 vCPUs (Intel Xeon).", "Our DFT code, r²SCAN+rVV10 relaxation, 5 runs (spin-polarised): from 30 s (23 atoms, 16 k-points, 7 steps) to 1.9 min (46 atoms, 36 k-points, 2 steps) on 16 vCPUs (Intel Xeon), summing to 5.5 min.", "Our DFT code, r²SCAN+rVV10 single point with band energies, 3 runs (46 atoms, spin-polarised): from 90 s (12 k-points, bands at 14 k-points) to 6.8 min (36 k-points, bands at 69 k-points) on 16 vCPUs (Intel Xeon), summing to 14 min.", "Our DFT code, r²SCAN+rVV10+SOC single point with band energies (46 atoms, 12 k-points, bands at 14 k-points): 5.6 min on 16 vCPUs (Intel Xeon).", "Together these used 7.5 vCPU-hours."]}}